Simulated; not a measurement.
{"formula": "NiSbSe", "space_group": "Pmn2_1", "property": "Bader charges", "method": {"name": "r²SCAN, with Bader's analysis of the density", "program": "our DFT code", "known_error": "In our tests on over 100 crystals, our DFT code's and VASP's mean charges of an element differed by 0.01 e in the median, and by about 0.3 e at most, in perchlorates, where our DFT code's match a calculation with all the electrons."}, "notes": ["A Bader charge is not an oxidation state: in a salt it's usually smaller, and in an alloy it also counts how the atoms share the space.", "Our own script averages the atoms' charges, and gives any maximum of the density on a bond between two like atoms of a non-metal or metalloid to those atoms.", "Electrons between the atoms, as in an electride, count as an atom's unless the density has a maximum there.", "The values leave out spin–orbit coupling."], "caution": "The crystal's structure or ground state is in some doubt; see the notes after the results.", "structure": {"cell": {"a": 3.799, "b": 5.078, "c": 6.083}, "sites": [["Ni", "2a", 0, 0.2354, 0], ["Sb", "2a", 0, 0.4673, 0.3699], ["Se", "2a", 0, 0.0397, 0.6338]], "relaxed_in": "r²SCAN", "starting_structure": "a calculated one from the Alexandria database"}, "values": {"mean_charges_e": {"Ni": 0.09, "Sb": 0.47, "Se": -0.55}, "mean_basin_volumes_Å3": {"Ni": 12.6, "Sb": 23.1, "Se": 23.0}}, "ground_state": {"method": "r²SCAN", "program": "our DFT code", "energy_above_hull_meV_per_atom": 0, "magnetic_order": "ferromagnetic", "kind_of_order_is_decided_in_this_method": false}, "notes_on_the_results": {"notes": ["The remaining notes are on the crystal's structure and ground state.", "The magnetic order is undecided, since the lowest states are too close to rank with confidence. DFT often gives a metal weak moments that the real one lacks, so this one's may not be real."]}, "run_times": {"this_property": ["Our DFT code, r²SCAN single point with Bader charges (6 atoms, 756 k-points, spin-polarised): 3.2 min on 4 vCPUs (AMD EPYC)."]}}